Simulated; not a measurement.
{"formula": "Na2LiInI4", "space_group": "Cmcm", "property": "electric field gradients and quadrupole couplings", "method": {"name": "r²SCAN+rVV10", "program": "dft", "known_error": "In our tests on 74 crystals, 83 quadrupole couplings of various elements lay typically 10% from the measured ones, and within 25% four times in five, though small ones can be far off."}, "notes": ["The gradients are for atoms at rest. Vzz is the tensor's principal value of largest size. A coupling is the size of eQVzz/h, for the isotope's tabulated quadrupole moment Q (Stone, IAEA, INDC(NDS)-0833, 2021). A site's number counts its element's sites in the structure's order.", "Spin–orbit coupling is left out, which can move the gradients at and beside In and I. In our tests it moved some heavy elements' by next to nothing, and Bi's in Bi₂Se₃ by over half.", "The remaining notes are on the crystal's structure and ground state.", "The gap of a halide in r²SCAN+rVV10 is typically 25 to 35% too narrow, by our tests.", "With spin–orbit coupling a gap in r²SCAN+rVV10 is usually too narrow, so it needn't be nearer the real one than the gap without."], "structure": {"cell": {"a": 4.568, "b": 15.203, "c": 15.761}, "sites": [["Na", "8f", 0, 0.3728, 0.0548], ["Li", "4c", 0, 0.8454, 0.25], ["In", "4c", 0, 0.1232, 0.25], ["I", "4a", 0, 0, 0], ["I", "4c", 0, 0.4446, 0.25], ["I", "8f", 0, 0.2678, 0.6174]], "relaxed_in": "r²SCAN+rVV10", "starting_structure": "a calculated one from the Alexandria database"}, "values": {"sites": {"Na": {"Vzz_1e21_V_per_m2": 0.21, "asymmetry": 0.39, "isotope": "23Na", "quadrupole_coupling_size_MHz": 0.521, "highest_NQR_line_MHz": 0.267}, "Li": {"Vzz_1e21_V_per_m2": 0.0}, "In": {"Vzz_1e21_V_per_m2": -1.85, "asymmetry": 0.26, "isotope": "115In", "quadrupole_coupling_size_MHz": 34.6, "highest_NQR_line_MHz": 5.74}, "I1": {"Vzz_1e21_V_per_m2": -6.28, "asymmetry": 0.17, "Vzz_axis": "at 85° to its shortest bond (to Na)", "isotope": "127I", "quadrupole_coupling_size_MHz": 104, "highest_NQR_line_MHz": 31.1}, "I2": {"Vzz_1e21_V_per_m2": -7.81, "asymmetry": 0.52, "Vzz_axis": "along c", "isotope": "127I", "quadrupole_coupling_size_MHz": 130, "highest_NQR_line_MHz": 37.2}, "I3": {"Vzz_1e21_V_per_m2": -0.99, "asymmetry": 0.51, "Vzz_axis": "along a", "isotope": "127I", "quadrupole_coupling_size_MHz": 16.4, "highest_NQR_line_MHz": 4.7}}}, "ground_state": {"method": "r²SCAN+rVV10", "program": "dft", "energy_above_hull_meV_per_atom": 37, "magnetic_order": "none"}, "notes_on_the_results": {"notes": ["By Löwdin's projections, I1's p orbital along the axis of Vzz holds 1.92 electrons, and the two across it 1.89 each on average; I2's p orbital along the axis of Vzz holds 1.91 electrons, and the two across it 1.83 each on average; I3's p orbital along the axis of Vzz holds 1.84 electrons, and the two across it 1.85 each on average. These counts move charge from anions to cations, so they compare only between sites with like neighbours, and to about 0.03 electron. In our tests an imbalance of under 0.2 electron followed the gradient poorly.", "At Li, Vzz is under 0.005 in size, and is counted as zero."]}, "run_times": {"this_property": ["r²SCAN+rVV10 single point with electric field gradients (16 atoms, 80 k-points): 21 s on 16 vCPUs (Intel Xeon).", "r²SCAN+rVV10 single point (16 atoms, 80 k-points): 28 s on 16 vCPUs (Intel Xeon).", "Together these used 13 vCPU-minutes."]}}